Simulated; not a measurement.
{"film": "amorphous Ga₂O₃", "defect": "one H in an oxygen vacancy", "method": "Plane-wave PAW DFT in VASP 6.6.1, with the potentials In_d, Ga_d_GW, Zn, O and H, at 450 eV, in a periodic amorphous cell of about 72 metal atoms, made self-consistent at the one k-point (¼, ¼, ¼). Each run begins with a rough one in PBEsol, which in a charged cell gives a BRMIX warning, as it starts from neutral atoms. Every run is a single point at a structure that r²SCAN relaxed in our DFT code, in a cell that a learned potential had quenched. A defect's structure is a minimum from a search about one site. It needn't be the lowest there, nor its charge the stable one. The cell has one defect for about 100 O, and a uniform background cancels any charge. Its O are matched to the perfect film's by the least movement, which also names any vacant site, and a distance from the defect is from the nearest of that site and its H. r²SCAN and LAK are meta-GGAs, and HSE06 is a screened hybrid. A shift is a core electron's binding energy, as XPS sees it, less its element's mean in the perfect cell. An initial-state shift has no hole, and is that of the depth of r²SCAN's 1s level, for the metals too. A shift with the hole comes from the cost in total energy of taking an electron from one atom's O 1s, In 3d, Ga 2p or Zn 2p shell and out of the cell, while the valence electrons relax, without spin, and the atoms and the other core electrons are held. That cost less the 1s level's depth is set against its mean over eight O, or two atoms of that metal, drawn at random from the perfect cell, and the difference is added to the initial-state shift. A defect's cell is aligned with the perfect one on the levels of the half of the atoms that lie furthest from the defect. The atoms described are any hydroxyl's O, the nearest metal to any H on metal and, where electrons are trapped, the nearby metal or pair of metals whose spheres gain most s electrons in r²SCAN. Beside an H, those must also match the metals that hold the electrons in our DFT code. If that leaves no O or no metal, the most changed one is added, which is that within 4 Å whose 1s level the defect moves most, up or down. In, Ga and Zn count as bonded to O within 2.65, 2.35 and 2.5 Å, and to H within 2.45, 2.2 and 2.25, and H to O within 1.3.", "film's_making": "The film is modelled by 8 cubic, periodic and stoichiometric cells of 180 atoms, with no surface and no hydrogen of their own. A learned potential cooled each from a melt, at 10 K/ps from 1,900 to 700 K, at no pressure. r²SCAN relaxed the cells to zero pressure, though a cube keeps a shear stress of about 1 GPa, and aged them: it put a vacancy (neutral, and +2) or a proton at each O, or a hydride beside each metal atom, relaxed, undid that and relaxed again, and kept any form that was over 0.04 eV lower with no O–O or metal–metal bond. A wider search can still find lower ones. A sputtered or ALD film isn't made so, and its structure may differ.", "known_errors": "An initial-state shift can have the wrong sign beside a defect: in our first 450 or so defects, r²SCAN's hole added 0.4 to 1.0 eV at a hydroxyl, and took 0.3 to 1.0 eV from a metal with trapped electrons, 0.2 ± 0.1 from a hydride's metal and 0.1 ± 0.2 from an O beside a vacancy. Beside a charged defect that was alone, with no free carriers, the shifts would be roughly 0.2 eV higher for each positive charge and lower for each negative one, which can be 100% of them, and that isn't added. The few drawn atoms leave the zero of the shifts with a hole unsure by about 0.04 eV, or 8% of a shift of 0.5 eV. In five defects' cells, a cutoff of 600 eV or four k-points moved r²SCAN's shifts by at most 0.01 eV, or 2% of their mean size. Between gases, such shifts were within about 5% of those of PySCF with all electrons, though each metal had only two or three gases. No larger cell was tried, and no second code has repeated a film.", "lab_check": "Against hydroxyls' measured O 1s shifts in eight crystalline hydroxides and oxyhydroxides, r²SCAN's were 14% (0.16 eV) off on average, mostly too small, which passes our bar of 25%. LAK's and HSE06's were 12% off. In amorphous InGaZnO₄, ZnGa₂O₄ and ZnAl₂O₄, seven separations of O 1s from a metal's line, less the same in that metal's own oxide, were 92% (0.23 eV) off in r²SCAN, which misses that bar, though the sources themselves scatter by 0.1 to 0.3 eV. The shifts of metal–metal bonds in GaSe and InSe had the right sign and were 33% too small, but are too few for a test. No shift at a vacancy or a hydride was checked.", "series": "XPS shifts: single H atoms in oxygen vacancies in amorphous Ga₂O₃", "cell": {"name": "cell 6, site 126", "atoms_with_no_defect": "Ga72 O108", "side_Å": 12.91, "film's_density_g/cm³": 5.26}, "charge": "+1", "hydrogen_is": "H on metal", "metals_about_the_vacant_site_in_the_perfect_film": "Ga3", "atoms_within_4_Å_of_the_defect_or_described_below,_by_their_numbers_in_this_cell,_xyz_in_Å": "the vacant site: -0.34 -0.04 -0.22; H 179: 0.00 0.00 0.00; Ga 49: -0.35 -0.44 1.48; Ga 45: 0.80 1.33 -0.94; O 118: 0.38 -0.19 -2.19; Ga 52: -0.80 -1.56 -1.87; O 122: 0.12 2.61 0.35; O 168: -2.51 -1.21 -1.26; O 78: -2.22 -0.35 1.68; O 136: 0.33 0.91 2.54; O 133: 0.20 -2.15 1.77; O 123: 2.66 1.06 -0.75; O 124: 0.23 -2.86 -1.05; Ga 60: -3.31 -0.24 0.19; O 148: -3.15 1.44 -0.55; O 163: 0.46 2.33 -2.41; Ga 28: -0.34 2.72 2.19; Ga 30: -0.33 -3.66 0.67; Ga 22: 0.43 0.52 -3.93; O 138: 3.10 -1.85 -1.31; O 131: 3.68 -0.63 1.14; O 103: -2.23 -3.43 0.60; O 76: -2.20 2.51 2.22", "atoms": [{"line": "O 1s of atom 118", "is": "the most changed O within 4 Å", "neighbours_(and_how_many_O_each_metal_has)": "Ga at 1.83 Å (4 O), Ga at 1.88 Å (4 O), Ga at 2.02 Å (4 O); H at 2.23 Å", "from_the_defect_Å": 2.1, "in_the_perfect_film": "Ga at 1.81 Å (4 O), Ga at 1.86 Å (5 O), Ga at 2.15 Å (5 O)", "moved_from_there_Å": 0.39, "initial-state_shift_in_r²SCAN_eV": 0.32, "of_which_the_change_from_the_perfect_film_eV": 0.87, "shift_with_the_hole_eV": {"r²SCAN": 0.17, "LAK": 0.17, "HSE06": 0.19}}, {"line": "Ga 2p of atom 49", "is": "the nearest metal to an H on metal", "neighbours": "O at 1.82, 1.84 and 1.88 Å; H at 1.58 Å; nearest metal Ga at 3.03 Å", "from_the_defect_Å": 1.58, "in_the_perfect_film": "O at 1.79, 1.82, 1.85 and 1.89 Å; nearest metal Ga at 3.03 Å", "moved_from_there_Å": 0.12, "initial-state_shift_in_r²SCAN_eV": 0.49, "of_which_the_change_from_the_perfect_film_eV": 0.6, "shift_with_the_hole_eV": {"r²SCAN": 0.33, "LAK": 0.31, "HSE06": 0.35}}], "other_atoms_within_4_Å": {"columns": "the atom (and its neighbours), its distance from the defect in Å, its initial-state shift in r²SCAN, and the change in that from the perfect film, in eV", "rows": ["Ga 45 (4 O and 1 H, was 5 O) 1.81 0.40 0.68", "Ga 52 (4 O, was 5 O) 2.29 0.45 0.59", "O 122 (Ga3) 2.63 0.41 0.36", "O 168 (Ga3) 2.67 0.69 0.36", "O 78 (Ga3) 2.69 0.60 0.21", "O 136 (Ga3) 2.72 0.38 0.02", "O 133 (Ga3) 2.79 0.19 0.12", "O 123 (Ga3) 2.96 0.43 0.21", "O 124 (Ga3) 2.99 0.72 0.40", "Ga 60 (4 O) 3.01 0.40 0.16", "O 148 (Ga3) 3.19 0.30 0.11", "O 163 (Ga2) 3.32 -0.51 0.23", "Ga 28 (5 O, was 4 O) 3.50 0.34 0.13", "Ga 30 (5 O) 3.73 -0.02 0.08", "Ga 22 (4 O) 3.83 0.24 0.33", "O 138 (Ga3) 3.84 0.28 0.15", "O 131 (Ga3) 3.91 -0.24 0.05", "O 103 (Ga3) 3.97 0.46 0.09", "O 76 (Ga3) 3.99 -0.11 0.06"]}, "initial-state_shifts_in_r²SCAN_of_the_cell's_107_O": {"mean_change_from_the_perfect_film_of_the_14_within_4_Å_eV": 0.23, "greatest_eV": {"here": 1.21, "at_the_same_sites_in_the_perfect_film": 1.18}, "number_over_+0.8_eV": {"here": 2, "at_the_same_sites_in_the_perfect_film": 2}}, "rough_addition_to_the_shifts_beside_the_defect_if_it_were_alone,_with_no_background_or_free_carriers,_as_a_point_charge_in_the_film's_calculated_static_permittivity_eV": 0.23, "mean_seconds_for_one_hole_on_16_vCPUs,_with_the_last_two_starting_from_r²SCAN's_orbitals": {"the start in PBEsol": 172, "r²SCAN": 244, "LAK": 263, "HSE06": 1960}, "run_times": ["r²SCAN ground state, with core levels and field gradients, in VASP, 2 runs (180 atoms): 647 to 677 s each on 16 vCPUs (AMD EPYC).", "single points with a core hole in r²SCAN, then LAK, then HSE06, in VASP, 2 runs (180 atoms): 2,489 to 2,790 s each on 16 vCPUs (AMD EPYC).", "LAK ground state, with core levels and field gradients, in VASP (180 atoms): 670 s on 16 vCPUs (Intel Xeon).", "HSE06 ground state, with core levels and field gradients, in VASP (180 atoms): 3,074 s on 16 vCPUs (Intel Xeon)."]}